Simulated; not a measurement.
{"formula": "BaPdIn4", "space_group": "Pmma", "property": "orbital make-up of the electronic states", "method": {"name": "r²SCAN, with Löwdin's projections of the states", "program": "our DFT code", "known_error": "In our tests on 61 crystals, our DFT code and VASP agreed within 0.05 eV on a centre and 1 point on a share nine times in ten, but another choice of orbitals often changes a share by 10 to 60% of itself, and typically moves a centre by 0.1 eV, or by 0.3 for an early metal's d and 0.7 for a metal's p."}, "notes": ["Our DFT code projects the states on free atoms' orbitals, made orthogonal by Löwdin's method, and our own script averages over energy, so counts and shares are approximate.", "A shell's centre is the mean energy of the middle 80% of its filled states, over all its element's atoms, and its marks are the means around their 10% and 90% points. Its count includes its share of the bonds, so a formally empty shell has one too.", "Energies are from the Fermi level, and states are counted down to −12 eV, or −17 for Ba 5p, In 5s and In 5p. A shell may have gaps between its marks, so its centre is a mean and needn't be a level. Weight in a distant band can pull a mark far out, and the centre too.", "Densities of states are of both spins, and are converged to about 5%, except beside narrow peaks and in dips. Those at the Fermi level are averaged over about 0.1 eV, so beside a steep edge they take in its tail.", "The rest of the states lies in shells that aren't named, such as most elements' outer s, or in no orbital, as between the atoms. Most metals' empty p shells aren't projected on, so their neighbours' counts and shares take in part of that weight.", "The empty d shell of Ba is projected on for the shares, and not for the counts.", "The d shell of Ba is wide enough to take in part of the neighbours' states, so its weight at the Fermi level can be too high.", "These states are calculated without spin–orbit coupling, which would split Ba 5p and In 5p."], "caution": "The crystal's structure or ground state is in some doubt; see the notes after the results.", "structure": {"cell": {"a": 8.628, "b": 4.449, "c": 8.313}, "sites": [["Ba", "2e", 0.25, 0, 0.4014], ["Pd", "2e", 0.25, 0, 0.8189], ["In", "2a", 0, 0, 0], ["In", "2f", 0.25, 0.5, 0.0627], ["In", "4j", 0.0659, 0.5, 0.7154]], "relaxed_in": "r²SCAN", "starting_structure": "a calculated one from the Alexandria database"}, "values": {"filled_shells": {"Ba 5p": {"electrons_per_atom": 5.9, "centre_eV": -14.16, "lower_mark_eV": -14.4, "upper_mark_eV": -13.9}, "Pd 4d": {"electrons_per_atom": 9.3, "centre_eV": -3.55, "lower_mark_eV": -4.8, "upper_mark_eV": -2.3}, "In 5s": {"electrons_per_atom": 1.2, "centre_eV": -5.36, "lower_mark_eV": -8.5, "upper_mark_eV": -1.6}, "In 5p": {"electrons_per_atom": 2.1, "centre_eV": -2.98, "lower_mark_eV": -7.6, "upper_mark_eV": -0.6}}, "states_at_the_fermi_level_per_eV_per_atom": 0.32, "mean_states_per_eV_per_atom_in_ranges_from_the_fermi_level": {"−1.5 to 0 eV": 0.44, "−0.3 to 0 eV": 0.3, "0 to 0.3 eV": 0.34, "0 to 1.5 eV": 0.47}, "shares_at_the_fermi_level_percent": {"In 5p": 51, "In 5s": 20, "Ba 5d": 16, "Pd 4d": 9, "the rest": 5}, "states_at_the_fermi_level_per_eV_per_atom_of_its_element": {"Ba 5d": 0.31, "Pd 4d": 0.17, "In 5s": 0.093, "In 5p": 0.24}}, "ground_state": {"method": "r²SCAN", "program": "our DFT code", "energy_above_hull_meV_per_atom": 45, "magnetic_order": "none"}, "notes_on_the_results": {"notes": ["Within 1.5 eV of the Fermi level the density of states, per eV and atom and averaged over about 0.1 eV, is highest (0.68) at +1.35 eV. Within 1.5 eV of the Fermi level it is lowest (0.27) at −0.25 eV.", "The remaining notes are on the crystal's structure and ground state.", "Another structure of this formula, one built by analogy with a form of SrPdIn₄, in space group Cmcm, lies 17 meV per atom below the crystal."]}, "run_times": {"this_property": ["Our DFT code, r²SCAN single point with density of states, 2 runs (12 atoms, 160 k-points, 960-point k-mesh for the density of states): 30 to 69 s each on 16 vCPUs.", "Of these, the runs added for the analysis of the shells (methods run: r²SCAN) used 18 vCPU-minutes.", "Of these, the runs added for the analysis of the Fermi level (methods run: r²SCAN) used 8.0 vCPU-minutes.", "A calculation may also rest on runs that weren't added for it."]}}